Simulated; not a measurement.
{"material": "amorphous La₀.₆Hf₀.₄O₁.₇ on InAlAs₂", "family": "amorphous insulators on silicon, germanium and other cubic channels", "design": {"channel": "InAlAs2", "host": "La", "guest": "Hf", "share": 0.4, "nitrogen": 0}, "what": "one cell of amorphous La₀.₆Hf₀.₄O₁.₇", "formula": "Hf15La22O63", "method": "Quenched from the melt with the learned potential PET-MAD, which also gave the vibrations, and relaxed with its cell in r²SCAN (our DFT code). The gap with vibrations is from one snapshot, so its difference from the gap at rest is noisy. A gap is at Γ. It passes over one filled level for every 20 anions, and up to as many empty ones that are spread over fewer than ten atoms. The optical permittivity is from r²SCAN in VASP.", "check_against_measurements": {"summary": "This method failed its check, against internal photoemission from one group on 12 channels and photoemission from seven groups on silicon. Between channels, a change in the insulator's conduction edge over the channel's valence edge was 0.68 eV off (root mean square), where 0.5 was allowed and predicting no change gives 0.70. A change of insulator was 0.69 eV off for electrons, against 0.64, and 0.87 for holes, against 0.92. Without silica, both were about twice as far off as predicting no change. Against internal photoemission, the conduction edges of insulators other than silica lay 0.5 eV too low on silicon, on average, and 0.5 eV too high on germanium. Barriers for holes were 0.7 eV too high on average, and Al₂O₃'s and HfO₂'s on silicon 0.9 to 2.3 eV too high. Nine of the alloy channels weren't compared, SiGe among them. The channel's gap, which the barrier for electrons subtracts, is unchecked, as are the density, the permittivity and the bonds.", "properties": {}}, "caveats": ["By our own rule, a cell is partly crystallised if its cations' strongest Bragg peak is over half a perfect crystal's. Glassy ones have 0.15 to 0.4 of it, and some lie between.", "The hybrid's gaps of these glasses can miss those of real films by about 2 eV either way. Silica's is 9.9 eV against a measured 8.9 (Afanas'ev and Stesmans, 2000)."], "quench_ps": 13.8, "partly_crystallised": true, "density_g_cm3": 7.262, "optical_permittivity_zz": 4.147, "gap_ev": {"r2scan": 4.226, "hse06": 5.288, "dielectric_dependent_pbe0": 5.948, "dielectric_dependent_pbe0_with_vibrations": 5.666}, "cations": {"Hf": {"anions_around": 6.133, "median_bond_angstrom": 2.095}, "La": {"anions_around": 6.727, "median_bond_angstrom": 2.465}}, "largest_force_left_ev_angstrom": 0.048, "structure_from_learned_potential": {"lattice_angstrom": [[11.528, 0.0, 0.0], [0.0, 11.528, 0.0], [0.0, 0.0, 11.528]], "sites_fractional": [["La", 0.3495, 0.3125, 0.9298], ["La", 0.1722, 0.8227, 0.1943], ["O", 0.0419, 0.4983, 0.6024], ["Hf", 0.4652, 0.4295, 0.1873], ["Hf", 0.8647, 0.837, 0.2307], ["O", 0.2341, 0.5933, 0.7774], ["La", 0.0135, 0.3295, 0.4502], ["Hf", 0.5255, 0.1449, 0.2143], ["O", 0.1224, 0.9783, 0.3536], ["O", 0.623, 0.4644, 0.4748], ["La", 0.6981, 0.6212, 0.3984], ["O", 0.2272, 0.6452, 0.2374], ["O", 0.9904, 0.7945, 0.5819], ["Hf", 0.01, 0.9582, 0.4944], ["O", 0.7151, 0.8239, 0.3388], ["O", 0.6551, 0.1829, 0.0992], ["O", 0.8782, 0.9774, 0.3671], ["La", 0.16, 0.4679, 0.1873], ["O", 0.4145, 0.2653, 0.1303], ["O", 0.1834, 0.3042, 0.5648], ["Hf", 0.7534, 0.3212, 0.1674], ["La", 0.1933, 0.1375, 0.6988], ["O", 0.7036, 0.4815, 0.7197], ["O", 0.8931, 0.6367, 0.7618], ["O", 0.8291, 0.3432, 0.5521], ["O", 0.6913, 0.7575, 0.6901], ["O", 0.2546, 0.8032, 0.9975], ["O", 0.5232, 0.6804, 0.5133], ["La", 0.3836, 0.9565, 0.9287], ["O", 0.5823, 0.3009, 0.2959], ["La", 0.7639, 0.06, 0.9714], ["O", 0.0001, 0.1269, 0.5445], ["Hf", 0.519, 0.8049, 0.6368], ["O", 0.9961, 0.819, 0.0826], ["Hf", 0.0203, 0.6426, 0.4597], ["La", 0.3185, 0.9674, 0.4558], ["La", 0.3428, 0.6334, 0.4051], ["La", 0.3531, 0.6406, 0.9379], ["O", 0.6054, 0.4113, 0.0778], ["Hf", 0.6826, 0.3044, 0.4524], ["O", 0.004, 0.8221, 0.8303], ["O", 0.7849, 0.7112, 0.1433], ["La", 0.6832, 0.377, 0.8818], ["La", 0.3639, 0.2942, 0.4651], ["Hf", 0.6926, 0.5669, 0.1096], ["La", 0.9567, 0.1161, 0.234], ["O", 0.8196, 0.4456, 0.0387], ["O", 0.3828, 0.138, 0.8303], ["O", 0.5654, 0.9435, 0.5394], ["O", 0.6899, 0.618, 0.9399], ["O", 0.9871, 0.7595, 0.3308], ["O", 0.6943, 0.1752, 0.8098], ["O", 0.6129, 0.0269, 0.3087], ["O", 0.8984, 0.3563, 0.781], ["O", 0.1789, 0.2923, 0.0495], ["O", 0.8196, 0.257, 0.3196], ["O", 0.5398, 0.2839, 0.5668], ["La", 0.5206, 0.5069, 0.6525], ["Hf", 0.8647, 0.4922, 0.6652], ["O", 0.191, 0.9785, 0.8403], ["O", 0.753, 0.4815, 0.2535], ["La", 0.9296, 0.6634, 0.9661], ["O", 0.3527, 0.8368, 0.6163], ["O", 0.0613, 0.525, 0.0162], ["O", 0.7097, 0.1384, 0.5222], ["O", 0.1066, 0.2598, 0.2851], ["La", 0.5361, 0.8436, 0.207], ["O", 0.4887, 0.4152, 0.8327], ["O", 0.7784, 0.8602, 0.8748], ["O", 0.8571, 0.5978, 0.5167], ["O", 0.3519, 0.1208, 0.584], ["O", 0.9529, 0.0756, 0.8757], ["O", 0.3347, 0.4807, 0.5692], ["O", 0.1816, 0.6833, 0.5093], ["O", 0.3543, 0.4852, 0.0672], ["O", 0.3469, 0.4397, 0.3145], ["O", 0.4893, 0.6871, 0.7795], ["O", 0.1572, 0.9627, 0.5899], ["Hf", 0.8587, 0.808, 0.7129], ["La", 0.241, 0.1541, 0.181], ["O", 0.3719, 0.8283, 0.3107], ["O", 0.4466, 0.0157, 0.1183], ["O", 0.3819, 0.1337, 0.3312], ["O", 0.5181, 0.7949, 0.0042], ["Hf", 0.1951, 0.4566, 0.6718], ["O", 0.0484, 0.5063, 0.3579], ["La", 0.0083, 0.339, 0.9523], ["Hf", 0.7122, 0.9789, 0.4472], ["La", 0.1722, 0.7841, 0.6953], ["Hf", 0.056, 0.9516, 0.9414], ["O", 0.1143, 0.0248, 0.0922], ["O", 0.8806, 0.2261, 0.0813], ["O", 0.5451, 0.6016, 0.2101], ["O", 0.8352, 0.9793, 0.1377], ["Hf", 0.6283, 0.7654, 0.869], ["O", 0.8331, 0.952, 0.6014], ["O", 0.1851, 0.3367, 0.7993], ["La", 0.8521, 0.1664, 0.6773], ["La", 0.5328, 0.1134, 0.6826], ["O", 0.5366, 0.9182, 0.7908]]}, "structure_after_r2scan": {"lattice_angstrom": [[11.676, 0.088, 0.106], [0.088, 11.607, -0.051], [0.106, -0.051, 11.375]], "sites_fractional": [["La", 0.3417, 0.3216, 0.9252], ["La", 0.1741, 0.821, 0.1957], ["O", 0.0315, 0.4811, 0.6041], ["Hf", 0.4641, 0.435, 0.1875], ["Hf", 0.8692, 0.8352, 0.2299], ["O", 0.2318, 0.5957, 0.7827], ["La", 0.0158, 0.3226, 0.4553], ["Hf", 0.5242, 0.149, 0.2125], ["O", 0.1254, 0.973, 0.3508], ["O", 0.6413, 0.4646, 0.4815], ["La", 0.7056, 0.6221, 0.3967], ["O", 0.2022, 0.6483, 0.2758], ["O", 0.9997, 0.7938, 0.5811], ["Hf", 0.0121, 0.9556, 0.4942], ["O", 0.7169, 0.8271, 0.3372], ["O", 0.655, 0.1861, 0.0966], ["O", 0.8808, 0.9785, 0.3652], ["La", 0.1586, 0.4705, 0.1941], ["O", 0.4142, 0.2721, 0.1291], ["O", 0.1884, 0.3075, 0.5607], ["Hf", 0.7527, 0.3207, 0.166], ["La", 0.1942, 0.1402, 0.7002], ["O", 0.7024, 0.4851, 0.7263], ["O", 0.8925, 0.6353, 0.7619], ["O", 0.829, 0.3386, 0.5534], ["O", 0.6929, 0.7631, 0.6809], ["O", 0.2706, 0.7967, 0.0038], ["O", 0.5323, 0.676, 0.5066], ["La", 0.3826, 0.9566, 0.9307], ["O", 0.5768, 0.3025, 0.3005], ["La", 0.7634, 0.0595, 0.9713], ["O", 0.0035, 0.1241, 0.5476], ["Hf", 0.5188, 0.8037, 0.6278], ["O", 0.9998, 0.8184, 0.0834], ["Hf", 0.0211, 0.6357, 0.4585], ["La", 0.3178, 0.9718, 0.451], ["La", 0.3415, 0.64, 0.4196], ["La", 0.3632, 0.6356, 0.9309], ["O", 0.6061, 0.4137, 0.0804], ["Hf", 0.6845, 0.3024, 0.4535], ["O", 0.002, 0.8217, 0.8297], ["O", 0.7939, 0.7036, 0.149], ["La", 0.679, 0.3736, 0.8821], ["La", 0.3685, 0.2964, 0.4644], ["Hf", 0.6943, 0.5673, 0.1083], ["La", 0.956, 0.1158, 0.231], ["O", 0.8157, 0.4439, 0.0322], ["O", 0.3751, 0.1414, 0.8334], ["O", 0.5659, 0.9437, 0.5351], ["O", 0.6891, 0.6266, 0.9412], ["O", 0.985, 0.761, 0.3367], ["O", 0.6892, 0.1725, 0.81], ["O", 0.6137, 0.0323, 0.3065], ["O", 0.8903, 0.3538, 0.7841], ["O", 0.1769, 0.2972, 0.0487], ["O", 0.8143, 0.2528, 0.318], ["O", 0.5403, 0.2875, 0.5695], ["La", 0.5251, 0.5054, 0.6505], ["Hf", 0.8612, 0.489, 0.6661], ["O", 0.189, 0.9713, 0.84], ["O", 0.7528, 0.4791, 0.252], ["La", 0.9297, 0.664, 0.9665], ["O", 0.3525, 0.8139, 0.5874], ["O", 0.055, 0.525, 0.0264], ["O", 0.7082, 0.1369, 0.5258], ["O", 0.1062, 0.2561, 0.2829], ["La", 0.5363, 0.846, 0.2075], ["O", 0.4844, 0.429, 0.8411], ["O", 0.7765, 0.8623, 0.8688], ["O", 0.8602, 0.6045, 0.5208], ["O", 0.3532, 0.1208, 0.5845], ["O", 0.9519, 0.0753, 0.8735], ["O", 0.3429, 0.4775, 0.5741], ["O", 0.1744, 0.6392, 0.5401], ["O", 0.3506, 0.4931, 0.0733], ["O", 0.3497, 0.4486, 0.3197], ["O", 0.4936, 0.6901, 0.7731], ["O", 0.1597, 0.9614, 0.5886], ["Hf", 0.8598, 0.8043, 0.7075], ["La", 0.2422, 0.1563, 0.1751], ["O", 0.369, 0.8272, 0.3058], ["O", 0.4471, 0.0215, 0.117], ["O", 0.3791, 0.1359, 0.3281], ["O", 0.5291, 0.8101, 0.0026], ["Hf", 0.1928, 0.4674, 0.6636], ["O", 0.0316, 0.4973, 0.3561], ["La", 0.0053, 0.344, 0.9521], ["Hf", 0.7132, 0.9805, 0.4428], ["La", 0.1728, 0.7844, 0.6973], ["Hf", 0.0516, 0.9523, 0.9406], ["O", 0.1165, 0.0246, 0.0894], ["O", 0.8803, 0.2263, 0.0793], ["O", 0.5474, 0.6057, 0.2082], ["O", 0.8403, 0.977, 0.1329], ["Hf", 0.6305, 0.7684, 0.8627], ["O", 0.8387, 0.9497, 0.5974], ["O", 0.1821, 0.3455, 0.7944], ["La", 0.8506, 0.164, 0.6776], ["La", 0.5322, 0.112, 0.6812], ["O", 0.5256, 0.9189, 0.7813]]}, "run_times": ["r²SCAN and HSE06 on the channel's crystal in our DFT code (8 atoms): 322 s on 16 vCPUs (Intel Xeon).", "melt, quench and vibrations of the glass with PET-MAD, 6 runs (100 atoms): 1,805 to 3,463 s each on 4 vCPUs (AMD EPYC).", "r²SCAN relaxation of the glass in our DFT code, 6 runs (100 atoms): 272 to 474 s each on 16 vCPUs (AMD EPYC, Intel Xeon).", "levels of the glass in our DFT code, once with HSE06 and twice with dielectric-dependent PBE0, 6 runs (100 atoms): 453 to 999 s each on 16 vCPUs (AMD EPYC, Intel Xeon).", "melt and quench of the insulator on the channel with PET-MAD, 10 runs (235 atoms): 519 to 1,931 s each on 16 vCPUs (AMD EPYC, Intel Xeon).", "r²SCAN relaxation of the stack in our DFT code, 10 runs (235 atoms): 306 to 987 s each on 16 vCPUs (AMD EPYC, Intel Xeon)."]}